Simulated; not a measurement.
{"material": "amorphous Al₇₈Si₁₆B₆ oxynitride with 35% N", "family": "silicate glasses and oxynitrides", "design": {"base": "Al", "second": "Si", "second_percent": 16, "third": "B", "third_percent": 6, "fourth": null, "fourth_percent": 0, "nitrogen": 35}, "nominal_atomic_percent": {"Al": 33.27, "B": 2.56, "N": 20.07, "O": 37.28, "Si": 6.82}, "method": "One cell of this glass, which learned potentials quenched from the melt and DFT then relaxed. One cell's values scatter about the glass's. Springs kept the hot anions from pairing. So fast a quench leaves more disorder than a real glass has, and the composition may really crystallise or unmix. VASP then calculated the cells in r²SCAN+rVV10 at one k-point, without spin. A cell counts as relaxed if no force is over 0.15 eV/Å. A learned potential proposes how the ions follow a strain or a field, and directions in which it slides are pinned. That can leave one cell's modulus a fifth too high. The moduli are Voigt's averages, an upper bound. Neighbours are counted within 1.32 times the cation's usual distance to its three nearest anions, and their means are over the cations. The mean bond length averages each kind of bond's median. The formation energy is from the elements' crystals and molecules, whose runs had their own cutoff and k-meshes, with no correction. The electrons' responses are plain r²SCAN's. The spectrum is of independent electrons on a finer mesh, with the empty bands raised by HSE06's shift. Tauc's line is fitted where α is 30,000 to 200,000 per cm, and no gap is given where it ends well below the cells' lowest transitions. The index is at 633 nm, from ε∞ in a finite field, with that spectrum's dispersion.", "check_against_measurements": {"summary": "Against measurements on dense films and bulk glasses of oxides and oxynitrides, this method's mean error, and its root-mean-square error in a change, were: density 1% low and 5% (45 cases); Young's modulus 18% low and 21% (29 cases); index 1% high and 3% (34 cases); dielectric constant κ 3% low and 37% (76 cases); Tauc gap 13% low and 23% (31 cases, and 1 with no value). Over amorphous materials of all sorts, they were 1% high and 2% for 50 bond lengths, and 1% high and 13% for 53 coordination numbers. No formation energy or thermal conductivity was compared.", "properties": {"density": {"bar": "met", "least_change_taken_as_resolved": "12%"}, "Young's modulus": {"bar": "missed, with an error in a change of 21% (23% among films), against a bar of 11% and 64% for predicting no change", "least_change_taken_as_resolved": "26%"}, "refractive index": {"bar": "missed, with an error in a change of 4.1% among films, against a bar of 3.5% and 19% for predicting no change", "least_change_taken_as_resolved": "7%"}, "dielectric constant κ": {"bar": "missed, with an error in a change of 37% (45% among films), against a bar of 15% and 90% for predicting no change", "least_change_taken_as_resolved": "45%"}, "Tauc gap": {"bar": "missed, with an error in a change of 23%, against a bar of 9% and 39% for predicting no change", "least_change_taken_as_resolved": "26%"}, "mean bond length": {"bar": "missed, with an error in a change of 2.7% among films, against a bar of 2% and 22% for predicting no change", "least_change_taken_as_resolved": "4%"}, "mean coordination number": {"bar": "missed, with an error in a change of 13% (15% among films), against a bar of 10% and 69% for predicting no change", "least_change_taken_as_resolved": "17%"}}}, "atoms_in_the_cell": {"Al": 33, "B": 3, "N": 20, "O": 38, "Si": 7}, "density_g_per_cm3": 2.921, "youngs_modulus_gpa": 174.754, "mean_coordination": 4.233, "mean_bond_length_angstrom": 1.786, "formation_energy_ev_per_atom": -2.415, "static_dielectric_constant": 7.905, "refractive_index": 1.776, "tauc_gap_ev": 4.817, "bulk_modulus_gpa": 132.969, "shear_modulus_gpa": 68.212, "electronic_dielectric_constant": 3.088, "hse06_gap_between_levels_at_gamma_ev": 4.47, "failures": [], "structure_from_the_learned_potential": {"cubic_cell_side_angstrom": 10.463, "positions_angstrom": {"Al": [[3.852, 2.023, 9.742], [3.279, 7.671, 8.105], [2.222, 5.448, 3.483], [10.452, 5.073, 5.441], [6.836, 0.618, 8.888], [5.161, 4.188, 4.186], [4.951, 7.346, 0.328], [3.986, 4.74, 1.034], [4.78, 9.608, 8.682], [5.755, 6.092, 8.703], [7.784, 7.505, 0.288], [3.407, 10.462, 2.475], [7.093, 3.391, 9.16], [6.727, 6.241, 5.107], [10.236, 2.934, 3.25], [10.412, 8.112, 9.125], [5.565, 2.101, 1.53], [8.619, 2.613, 0.848], [6.493, 9.816, 1.471], [7.514, 8.695, 7.01], [9.138, 10.294, 10.363], [10.009, 3.832, 8.235], [3.514, 1.594, 5.21], [8.971, 5.347, 10.387], [8.345, 5.69, 3.031], [2.949, 2.964, 2.48], [9.443, 0.063, 2.851], [1.328, 5.826, 9.357], [0.365, 1.794, 5.719], [9.861, 8.964, 6.098], [8.636, 6.476, 7.854], [5.252, 3.148, 7.265], [1.952, 2.609, 7.996]], "B": [[7.355, 3.597, 3.254], [1.168, 4.556, 1.238], [4.262, 6.454, 6.222]], "N": [[3.13, 1.494, 3.44], [4.864, 7.821, 9.06], [1.766, 5.563, 5.286], [2.176, 1.48, 9.557], [8.603, 3.589, 2.525], [7.057, 4.713, 4.13], [0.043, 2.226, 7.601], [9.396, 1.016, 1.281], [7.507, 6.36, 9.35], [1.599, 7.058, 7.856], [8.807, 3.643, 9.658], [1.294, 3.837, 2.497], [3.536, 7.745, 6.066], [3.843, 4.636, 2.951], [4.071, 2.888, 0.891], [8.203, 9.336, 5.441], [1.487, 7.038, 2.66], [0.715, 8.064, 5.277], [0.361, 10.012, 9.247], [9.203, 8.226, 7.664]], "O": [[6.336, 9.729, 7.806], [7.411, 7.246, 3.789], [10.322, 3.408, 4.971], [5.09, 5.603, 0.006], [5.699, 8.776, 4.713], [6.816, 2.541, 0.32], [4.786, 2.984, 5.541], [5.098, 0.347, 1.792], [5.0, 5.839, 5.231], [4.221, 5.973, 7.484], [3.802, 2.942, 8.207], [2.291, 9.684, 1.006], [4.025, 0.013, 5.846], [9.181, 8.52, 0.061], [7.097, 6.893, 6.693], [7.536, 9.871, 2.908], [9.782, 6.135, 4.023], [8.324, 6.206, 1.377], [10.012, 6.232, 9.192], [6.146, 4.452, 8.095], [6.582, 2.128, 7.987], [2.283, 5.041, 0.472], [6.208, 2.814, 3.035], [7.26, 10.306, 0.014], [9.432, 5.069, 6.949], [5.024, 0.685, 9.475], [0.014, 4.875, 0.719], [3.398, 9.142, 3.593], [8.642, 0.563, 8.677], [10.238, 1.228, 3.966], [6.321, 8.11, 1.115], [3.638, 7.467, 1.36], [2.12, 2.071, 6.181], [2.977, 9.462, 8.727], [0.013, 0.094, 6.514], [9.975, 8.856, 3.02], [1.273, 4.244, 8.526], [1.371, 7.518, 10.352]], "Si": [[10.15, 0.649, 8.043], [0.282, 7.611, 3.697], [1.777, 7.051, 6.125], [7.259, 8.862, 4.201], [2.1, 7.884, 1.309], [4.114, 9.085, 5.026], [1.95, 10.331, 9.756]]}}, "structure_relaxed_by_dft": {"cubic_cell_side_angstrom": 10.45, "positions_angstrom": {"Al": [[3.846, 2.022, 9.725], [3.273, 7.651, 8.113], [2.223, 5.446, 3.488], [10.437, 5.071, 5.435], [6.83, 0.616, 8.873], [5.156, 4.167, 4.176], [4.951, 7.336, 0.326], [3.992, 4.727, 1.03], [4.774, 9.597, 8.658], [5.754, 6.089, 8.678], [7.789, 7.489, 0.296], [3.402, 10.449, 2.473], [7.079, 3.391, 9.145], [6.699, 6.24, 5.097], [10.223, 2.932, 3.252], [10.424, 8.085, 9.087], [5.554, 2.091, 1.532], [8.614, 2.606, 0.839], [6.485, 9.792, 1.459], [7.509, 8.683, 6.991], [9.131, 10.265, 10.343], [9.999, 3.843, 8.226], [3.511, 1.589, 5.204], [8.958, 5.333, 10.373], [8.337, 5.687, 3.037], [2.945, 2.962, 2.48], [9.421, 0.068, 2.845], [1.322, 5.81, 9.371], [0.361, 1.793, 5.713], [9.848, 8.967, 6.09], [8.624, 6.468, 7.852], [5.251, 3.142, 7.246], [1.954, 2.611, 7.974]], "B": [[7.351, 3.59, 3.252], [1.171, 4.551, 1.241], [4.241, 6.437, 6.221]], "N": [[3.125, 1.494, 3.435], [4.87, 7.814, 9.045], [1.765, 5.565, 5.294], [2.163, 1.488, 9.539], [8.598, 3.584, 2.521], [7.047, 4.71, 4.128], [0.034, 2.233, 7.588], [9.392, 1.012, 1.273], [7.501, 6.337, 9.349], [1.574, 7.074, 7.864], [8.797, 3.632, 9.642], [1.292, 3.845, 2.51], [3.526, 7.74, 6.066], [3.842, 4.636, 2.941], [4.056, 2.878, 0.892], [8.196, 9.339, 5.428], [1.485, 7.027, 2.66], [0.713, 8.063, 5.268], [0.359, 9.996, 9.235], [9.193, 8.212, 7.645]], "O": [[6.333, 9.714, 7.79], [7.404, 7.238, 3.784], [10.306, 3.407, 4.969], [5.084, 5.595, 10.45], [5.688, 8.748, 4.712], [6.806, 2.536, 0.324], [4.784, 2.969, 5.528], [5.088, 0.333, 1.784], [4.979, 5.82, 5.228], [4.203, 5.974, 7.494], [3.802, 2.934, 8.187], [2.275, 9.68, 1.015], [4.026, 0.015, 5.853], [9.182, 8.496, 0.054], [7.067, 6.886, 6.695], [7.525, 9.862, 2.895], [9.776, 6.131, 4.023], [8.333, 6.192, 1.384], [9.998, 6.213, 9.18], [6.142, 4.452, 8.067], [6.57, 2.124, 7.976], [2.293, 5.045, 0.476], [6.19, 2.814, 3.03], [7.252, 10.282, 0.004], [9.42, 5.074, 6.936], [5.015, 0.683, 9.455], [0.023, 4.848, 0.69], [3.385, 9.131, 3.594], [8.636, 0.569, 8.669], [10.211, 1.229, 3.966], [6.325, 8.083, 1.12], [3.639, 7.485, 1.352], [2.118, 2.074, 6.168], [2.975, 9.443, 8.739], [0.033, 0.097, 6.508], [9.964, 8.853, 3.007], [1.28, 4.243, 8.511], [1.368, 7.507, 10.346]], "Si": [[10.147, 0.654, 8.036], [0.281, 7.607, 3.689], [1.765, 7.053, 6.131], [7.25, 8.854, 4.195], [2.094, 7.88, 1.314], [4.104, 9.07, 5.029], [1.942, 10.327, 9.747]]}}, "run_times": ["melt and quench on the learned potential PET-MAD-S 1.6 (with VASP's single points, to correct its pressure), 6 runs (101 to 103 atoms): 2,644 to 10,735 s each on 4 vCPUs (AMD EPYC, Intel Xeon).", "r²SCAN+rVV10 relaxation in VASP, 6 runs (101 to 103 atoms): 169 to 399 s each on 16 vCPUs (AMD EPYC, Intel Xeon).", "r²SCAN response to a field in VASP, 4 runs (101 to 103 atoms): 342 to 1,022 s each on 16 vCPUs (AMD EPYC, Intel Xeon).", "r²SCAN+rVV10 force constants in VASP, 4 runs (101 to 103 atoms): 384 to 441 s each on 16 vCPUs (AMD EPYC, Intel Xeon).", "r²SCAN+rVV10 elastic constants in VASP, 6 runs (101 to 103 atoms): 538 to 1,034 s each on 16 vCPUs (AMD EPYC, Intel Xeon).", "HSE06 levels in VASP, 4 runs (101 to 103 atoms): 72 to 126 s each on 16 vCPUs (AMD EPYC, Intel Xeon).", "r²SCAN optical spectrum in VASP, 4 runs (101 to 103 atoms): 273 to 388 s each on 16 vCPUs (AMD EPYC, Intel Xeon)."]}